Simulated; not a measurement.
{"formula": "TaCl4F", "space_group": "I-4", "property": "Bader charges", "method": {"name": "r²SCAN+rVV10, with Bader's analysis of the density", "program": "our DFT code", "known_error": "In our tests on over 100 crystals, our DFT code's and VASP's mean charges of an element differed by 0.01 e in the median, and by about 0.3 e at most, in perchlorates, where our DFT code's match a calculation with all the electrons."}, "notes": ["A Bader charge is not an oxidation state: in a salt it's usually smaller, and in an alloy it also counts how the atoms share the space.", "Our own script averages the atoms' charges, and gives any maximum of the density on a bond between two like atoms of a non-metal or metalloid to those atoms.", "The values leave out spin–orbit coupling.", "The remaining notes are on the crystal's structure and ground state.", "In a crystal of molecules, the gap in r²SCAN+rVV10 was typically 35 to 45% narrower than by G₀W₀ in our tests."], "structure": {"cell": {"a": 12.496, "c": 7.98}, "sites": [["Ta", "8g", 0.0475, 0.227, 0.0314], ["Cl", "8g", 0.0368, 0.2336, 0.743], ["Cl", "8g", 0.042, 0.1701, 0.3066], ["Cl", "8g", 0.0604, 0.6299, 0.0709], ["Cl", "8g", 0.1921, 0.7085, 0.4519], ["F", "8g", 0.0825, 0.8751, 0.0085]], "relaxed_in": "r²SCAN+rVV10", "starting_structure": "a calculated one from the Materials Project"}, "values": {"mean_charges_e": {"Ta": 2.74, "Cl": -0.5, "F": -0.75}, "mean_basin_volumes_Å3": {"Ta": 10.3, "Cl": 31.8, "F": 13.0}}, "ground_state": {"method": "r²SCAN+rVV10", "program": "our DFT code", "energy_above_hull_meV_per_atom": 0, "magnetic_order": "none"}, "notes_on_the_results": {"notes": ["The basins leave out 3% of the cell, where the density is under 0.001 electrons per bohr³."]}, "run_times": {"this_property": ["Our DFT code, r²SCAN+rVV10 single point with Bader charges (24 atoms, 81 k-points): 19 s on 16 vCPUs (AMD EPYC)."]}}